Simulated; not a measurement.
{"fragment": "CH3CH2CH3", "formula": "C3H8", "face": "CoSi₂(110)", "about": "Part of a network of reactions for the thermal atomic layer deposition of CoSi2 on itself. The slab was cut from the crystal at rev-vdW-DF2's lattice (a = 5.349 Å), and is 7.6 Å thick, with its lowest 60% of atoms held and Co and Si outermost. In rev-vdW-DF2 its surface energy is 16% above that of the lowest face that was tried, (111), at chemical potentials midway between those of the film's equilibria with its two neighbouring solids. In rev-vdW-DF2's tests of this slab with Cl, CO and an adatom, a finer k-mesh than the energies' moved an energy of adsorption by up to 0.03 eV (1.8%), a wider cell (where the site was the same) by 0.02 eV (1.3%), and more held layers by 0.03 eV (1.8%), where the percentages are of those energies' mean size.", "method": "Plane-wave PAW DFT. rev-vdW-DF2 made the structures and vibrations, from starts that learned potentials proposed, and r²SCAN+rVV10, optB88-vdW and RPBE are single points on those structures. optB88-vdW is close kin to rev-vdW-DF2, so their agreement shows little, and RPBE has no dispersion, so it binds large fragments too weakly. A star marks what is adsorbed. Each fragment is alone in its cell on a clean face, where a film that grows is crowded and rough. Energies are electronic, with no zero-point energy unless they say so. The slab is Co30Si60, with its lowest 54 atoms held, in a cell of 1.21 nm² by 25 Å, with a dipole correction. Its k-mesh is 2×2 shifted for structures and 3×3 shifted for energies, which are extrapolated from a Gaussian smearing of 0.2 eV. Each energy had a search for lower electronic states. rev-vdW-DF2's also tested for a magnet, and the other methods have spin only where it found one. Free molecules and solids were relaxed in rev-vdW-DF2 too, in cells and meshes of their own, and each method has one cutoff for them and the slab. Atoms count as bonded within 1.22 times the sum of their covalent radii plus 0.1 Å, and hollows of different stacking aren't told apart. Wavenumbers are with the slab held still, so by the reduced mass the stretch of a bond to one of its atoms is too low, by up to about half where that atom is much the lighter.", "search": "The learned potential PET-MAD relaxed 112 starts, which were made by docking it at random sites. It then tried 64 changes to the lowest. Another learned potential relaxed 144 more starts. DFT relaxed 5 of the proposed structures.", "known_errors": ["Against 9 binding energies of H, O and small molecules on Ru, Rh and Ir, derived from measurements, the mean absolute error was 0.33 eV (29% of the mean size) in rev-vdW-DF2, 0.49 (43%) in r²SCAN+rVV10, 0.33 (29%) in optB88-vdW and 0.29 (25%) in RPBE. In rev-vdW-DF2, all of them were too strong. RPBE's error is mostly that of NH₃ and two alkanes, which it binds too weakly or not at all. In rev-vdW-DF2, 7 differences between them of over 0.2 eV (0.61 on average) were 25% off, and 100% had the right sign. So rev-vdW-DF2 missed our pass mark (0.2 eV and 25%, with differences under 50% off and 85% right in sign). Trends between faces are barely tested. No measured case had a halogen, a precursor or a large ligand, or was on Mo or a compound.", "A random 75 early fragments were searched again, about three times as hard and from another seed. In rev-vdW-DF2 that found a state over 0.1 eV lower (3% of a mean formation energy) in 6 of them, by at most 0.8 eV. The larger ones among them had had about 50 to 65 starts on PET-MAD, where later ones have 112."], "adsorption_energy_eV": {"reaction": "CH3CH2CH3(g) → CH3CH2CH3*", "rev-vdW-DF2": -0.38, "r²SCAN+rVV10": -0.43, "optB88-vdW": -0.45, "RPBE": 0.15, "range": "0.60 eV, 170% of their mean size (0.07 eV without RPBE)", "signs": "differ, but only by RPBE's"}, "formation_energy_eV": {"reaction": "3 CH4(g) → CH3CH2CH3* + 2 H2(g)", "rev-vdW-DF2": 0.95, "r²SCAN+rVV10": 1.08, "optB88-vdW": 0.88, "RPBE": 1.75, "range": "0.87 eV, 75% of their mean size (0.20 eV without RPBE)", "signs": "agree"}, "desorption": {"about": "Whole, by detailed balance with an ideal gas, assuming that every collision sticks with no barrier, on 15 sites a nm². It may react sooner. The adsorbate's atoms vibrate harmonically on a rigid slab, with imaginary modes and those under 50 cm⁻¹ raised to that, which understates the entropy of what is loosely bound.", "°C": [200, 300, 400], "rev-vdW-DF2_zero_point_change_on_adsorbing_eV": -0.01, "free_energy_of_adsorption_at_10_Pa_eV": {"rev-vdW-DF2": [0.71, 0.92, 1.14], "r²SCAN+rVV10": [0.66, 0.88, 1.09], "optB88-vdW": [0.63, 0.85, 1.07]}, "log10_rate_constant_per_s": {"rev-vdW-DF2": [11.6, 12.2, 12.5], "r²SCAN+rVV10": [11.1, 11.8, 12.2], "optB88-vdW": [10.8, 11.5, 12.0], "range": [0.8, 0.7, 0.5]}, "unbound_at_this_structure_or_too_weakly_bound_for_a_rate_in": ["RPBE"]}, "in_rev-vdW-DF2": {"bonded": "no bond to the slab", "bonds_to_the_slab_Å": "none, and the nearest contact is 1.99 Å", "own_bonds_Å": {"C1–C5": 1.52, "C5–C8": 1.52}, "bader_charge_e": -0.01, "bader_charges_e": {"C1": 0.03, "C5": 0.06, "C8": 0.03}, "work_function_eV": {"clean": 5.09, "with_it": 4.79}, "largest_move_of_a_slab_atom_Å": 0.1, "wavenumbers_cm-1": "22 27 43 88 106 146 226 282 366 697 863 865 902 1040 1137 1154 1197 1306 1351 1352 1370 1429 1435 1446 1449 2592 2926 2930 2948 2986 2994 2998 3000", "structure_Å": "C1 0.00 0.00 3.54; H2 0.11 0.04 4.64; H3 0.43 0.93 3.13; H4 0.60 -0.84 3.17; C5 -1.47 -0.14 3.16; H6 -1.54 -0.22 2.04; H7 -1.88 -1.10 3.52; C8 -2.33 1.02 3.62; H9 -2.31 1.11 4.72; H10 -3.38 0.90 3.31; H11 -1.97 1.98 3.20"}, "run_times": ["a search for a fragment's poses with the learned potential PET-MAD (101 atoms): 701 s on 16 vCPUs (Intel Xeon).", "relaxations with a learned potential, and not DFT (101 atoms): 29 s on one shared H100.", "rev-vdW-DF2 relaxation of a slab, 6 runs (90 to 101 atoms): 25 to 1,411 s each on 16 vCPUs (AMD EPYC, Intel Xeon).", "rev-vdW-DF2 single point on a slab, with a search for lower electronic states, 3 runs (90 to 101 atoms): 59 to 470 s each on 16 vCPUs (AMD EPYC, Intel Xeon).", "r²SCAN+rVV10 single point on a slab, with a search for lower electronic states, 2 runs (90 to 101 atoms): 132 to 204 s each on 16 vCPUs (AMD EPYC).", "optB88-vdW single point on a slab, with a search for lower electronic states, 2 runs (90 to 101 atoms): 115 to 154 s each on 16 vCPUs (Intel Xeon).", "RPBE single point on a slab, with a search for lower electronic states, 2 runs (90 to 101 atoms): 38 to 57 s each on 16 vCPUs (AMD EPYC, Intel Xeon).", "rev-vdW-DF2 force constants of an adsorbate by finite differences in the DFT code, 2 runs (101 atoms): 484 to 2,519 s each on 16 vCPUs (AMD EPYC, Intel Xeon)."]}